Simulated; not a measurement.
{"formula": "Sc2RuPdC", "space_group": "P4/mmm", "property": "orbital make-up of the electronic states", "method": {"name": "r²SCAN, with Löwdin's projections of the states", "program": "our DFT code", "known_error": "In our tests on 61 crystals, our DFT code and VASP agreed within 0.05 eV on a centre and 1 point on a share nine times in ten, but another choice of orbitals often changes a share by 10 to 60% of itself, and typically moves a centre by 0.1 eV, or by 0.3 for an early metal's d and 0.7 for a metal's p."}, "notes": ["Our DFT code projects the states on free atoms' orbitals, made orthogonal by Löwdin's method, and our own script averages over energy, so counts and shares are approximate.", "A shell's centre is the mean energy of the middle 80% of its filled states, over all its element's atoms, and its marks are the means around their 10% and 90% points. Its count includes its share of the bonds, so a formally empty shell has one too.", "Energies are from the Fermi level, and states are counted down to −12 eV, or −17 for Sc 3d and C 2p. A shell may have gaps between its marks, so its centre is a mean and needn't be a level. Weight in a distant band can pull a mark far out, and the centre too.", "Densities of states are of both spins, and are converged to about 5%, except beside narrow peaks and in dips. Those at the Fermi level are averaged over about 0.1 eV, so beside a steep edge they take in its tail.", "The rest of the states lies in shells that aren't named, such as most elements' outer s, or in no orbital, as between the atoms. Most metals' empty p shells aren't projected on, so their neighbours' counts and shares take in part of that weight.", "The d shell of Sc is wide enough to take in part of the neighbours' states, so its weight in the filled states and at the Fermi level can be too high."], "structure": {"cell": {"a": 4.529, "c": 3.823}, "sites": [["Sc", "2e", 0, 0.5, 0.5], ["Ru", "1a", 0, 0, 0], ["Pd", "1c", 0.5, 0.5, 0], ["C", "1b", 0, 0, 0.5]], "relaxed_in": "r²SCAN", "starting_structure": "a calculated one from the Alexandria database"}, "values": {"filled_shells": {"Sc 3d": {"electrons_per_atom": 1.7, "centre_eV": -2.36, "lower_mark_eV": -5.9, "upper_mark_eV": -0.4}, "Ru 4d": {"electrons_per_atom": 7.0, "centre_eV": -2.64, "lower_mark_eV": -5.4, "upper_mark_eV": -1.0}, "Pd 4d": {"electrons_per_atom": 9.3, "centre_eV": -3.05, "lower_mark_eV": -3.7, "upper_mark_eV": -1.9}, "C 2p": {"electrons_per_atom": 3.3, "centre_eV": -3.89, "lower_mark_eV": -5.9, "upper_mark_eV": -1.2}}, "states_at_the_fermi_level_per_eV_per_atom": 0.48, "mean_states_per_eV_per_atom_in_ranges_from_the_fermi_level": {"−1.5 to 0 eV": 0.66, "−0.3 to 0 eV": 0.49, "0 to 0.3 eV": 0.55, "0 to 1.5 eV": 0.58}, "shares_at_the_fermi_level_percent": {"Sc 3d": 39, "Ru 4d": 22, "Pd 4d": 11, "C 2p": 8, "the rest": 20}, "states_at_the_fermi_level_per_eV_per_atom_of_its_element": {"Sc 3d": 0.47, "Ru 4d": 0.53, "Pd 4d": 0.28, "C 2p": 0.18}}, "ground_state": {"method": "r²SCAN", "program": "our DFT code", "energy_above_hull_meV_per_atom": 100, "magnetic_order": "none"}, "notes_on_the_results": {"notes": ["Within 1.5 eV of the Fermi level the density of states, per eV and atom and averaged over about 0.1 eV, is highest (1.26) at −1.45 eV. It stays above half of that from −2.28 to −1.07 eV, which reaches beyond those 1.5 eV. Within 1.5 eV of the Fermi level it is lowest (0.32) at +0.75 eV."]}, "run_times": {"this_property": ["Our DFT code, r²SCAN single point with density of states (5 atoms, 576 k-points, 3,825-point k-mesh for the density of states): 36 s on 4 vCPUs (Intel Xeon)."]}}